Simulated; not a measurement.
{"defect": "interstitial H", "place": "1.0 Å into the amorphous ZrO₂ from interface 3, the second interface of SiO₂ with ZrO₂", "stack": "ZrO₂/SiO₂ on Si(001)", "series": ["interstitial H in a stack of ZrO₂/SiO₂ on Si(001), by its depth at interface 3, the second interface of SiO₂ with ZrO₂"], "model": "The clean cell has 289 atoms and is 10.9 × 10.9 Å in the plane. It repeats 16 Å of Si, 6 Å of amorphous SiO₂, 10 Å of amorphous ZrO₂ and 6 Å of amorphous SiO₂, with no vacuum. The cell is a periodic stack of 16 Å of Si(001), at its own r²SCAN lattice in the plane, and 10 Å of amorphous ZrO₂, of about 5.5 g/cm³, with 6 Å of amorphous SiO₂ between them on each side. The channel's two faces have 24 Si–O and 4 Si–H bonds, and 2 Si–Si between their own atoms. The film has just enough oxygen to close every shell. The learned potentials NEP89 and PET-MAD melted the film and cooled it over about 160 ps, with restraints that kept the faces' chosen bonds, the layers and a small dipole, and kept it from crystallising. It was chosen from several such quenches for a clean gap and a weak field in the channel, in r²SCAN, as HfO₂/SiO₂ on Si(001), whose elements were then changed. r²SCAN made and undid 12 defects in it, to let it settle, and relaxed its atoms and its period. A real interface has many local structures, and this is only one model.", "method": "Plane-wave PAW DFT in our DFT code, with waves that fade out about a cutoff of 510 eV and end at 561, the one k-point (¼, ¼, ¼) and 0.01 eV of Gaussian smearing. The meta-GGA r²SCAN and the screened hybrid HSE06 each relaxed all the atoms, at a fixed lattice. The learned potential PET-MAD, which knows no charge, relaxed 100 starts near this site and proposed 32 forms. Rough neutral single points, and then the relaxed states' orbitals, suggested which charges could be stable with the Fermi level between about -1.6 and 2.7 eV on HSE06's scale below. No charge past ±4 was tried, nor past ±2 in a cell that differs from the clean one only by an O atom or an added H. r²SCAN relaxed the likeliest forms, and some that were built by rule, with the charge +1, 0 or −1. In each charge that it held, it also relaxed any new form among the lowest two that another learned potential found from those forms and 32 or more distortions. That search had two rounds, whose starts and forms are counted together, repeats included. The second had more and other distortions, and handed up to twice as many forms to r²SCAN. HSE06 relaxed the lowest of them and further starts, with the charge +1, 0 or −1. Each charge's lowest state was then solved again, in every functional, with a free spin and a search for lower electronic states. A charge counts only if it stays at the defect. Its periodic images are removed by this study's own solution of Komsa and Pasquarello's model, with a Gaussian charge and a fitted dipole between layers of calculated permittivity, lined up at the far atoms. As a check, HSE06 relaxed each state again in a cell of twice the area, without that search. A layer's band edges are calculated apart, in the same functional on a k-mesh, and lined up by the potential at its inner atoms. They are the bulk material's, and lack a thin layer's confinement, though a monolayer's are those of the lone sheet. A crystal's have r²SCAN's shift from spin–orbit coupling, which nothing else has, and a glass's lie in the tails of its bands. No energy has vibrations or temperature.", "known_errors": "Against 10 measured levels of dangling bonds at Si and SiC under SiO₂, HSE06 was 0.58 eV off on average (28% of the gap). That failed our check, as it did no better between like cases than predicting no change. On Si its +1/0 levels were on average 0.31 eV too low (28%), and its 0/−1 levels 0.13 eV too high (12%). On SiC those of a C adatom over a second-layer C, which may not be the measured centre, were 2.01 eV too high (62%). Against 46 measured levels of main-group defects in bulk crystals, placed in the middle of such stacks' channels, HSE06 gave a value for 43, and was 0.13 eV off on average (7% of the gap). That missed our marks, but beat predicting no change between like cases. Against 24 measured levels of transition metals placed likewise, HSE06 was 0.18 eV off on average (13% of the gap). That passed our check. Against 9 measured levels in insulators, which are less surely assigned, HSE06 gave a value for 7, and was 0.54 eV off on average (8% of the insulator's calculated gap), mostly too low. That missed our marks, but beat predicting no change between like cases. Against 36 measured valence offsets at insulators, HSE06 was 0.73 eV off on average (36% of their size), mostly too low. That missed our marks, but beat predicting no change between like cases. HSE06's isotropic hyperfine couplings were a median of 22% from 9 measured ones. That missed our marks, but beat predicting no change between like cases. This stack's HSE06 barrier for holes from Si into amorphous SiO₂, as a mean over its interfaces, is 0.61 eV (14%) under the median of 4 laboratories' measurements. This stack's HSE06 barrier for electrons from the valence edge of Si into amorphous SiO₂, as a mean over its interfaces, is 0.63 eV (15%) under the median of 2 laboratories' measurements. A 4×4 k-mesh moved r²SCAN's formation energies of seven defects by up to 0.03 eV (about 1%) in a stack on Si that is 12 Å wide, and a Si vacancy's by 0.18 eV (about 5%) in one of 11 Å. The search for forms had one round unless the method says two, and it can miss a lower one, above all in a glass. After one round, a harder search put some charge over 0.1 eV lower in r²SCAN in 18 of 70 random defects, by 0.55 eV on average (19% of those formation energies) and up to 1.3. After two, a third round did so in 8 of 50 others, by 0.47 eV on average (23% of those formation energies) and up to 1.0. A state with fewer than two unpaired electrons had our DFT code's light search for lower electronic states, and its standard one lowered none of 180 such states. In 139 defects, VASP's r²SCAN levels on the same structures differed by 0.02 eV on average (0.8% of the first layer's HSE06 gap).", "notes": ["In HSE06's charge 0 the H is no atom or hydride, but still a proton on an anion, and each electron beyond charge +1 lies on the stack's own atoms beside it.", "In a cell of twice the area, charge −1 relaxed to other bonds, which is part of its change there.", "The defect may have further levels in its own layer's wider gap, since a charge whose orbital lies in the bands of Si can't be kept on it here.", "In charge −1 it lies 3.3 Å into the amorphous ZrO₂ from interface 3, the second interface of SiO₂ with ZrO₂.", "At a level outside the gap of Si, one of the two charges would in time give its carrier to those bands. It stays at the defect here, since this thin cell's gap is wider or its own atoms hold it."], "conventions": "Edges, levels and orbitals count from each functional's own valence edge of Si, where that layer comes nearest to the defect. A formation energy has the Fermi level there, and exchanges atoms with H₂ molecules. Atoms keep their numbers in the clean stack. The near atoms' places count from the defect's centre, with z across the layers. Each is at its periodic image nearest that, so a bond may cross the cell's edge. An IAO charge is an atom's charge in our DFT code's intrinsic atomic orbitals. A distortion includes any shift of whole layers against each other, which so small a cell can exaggerate.", "band_edges_eV": {"HSE06": {"Si": {"valence": 0.0, "conduction": 1.13}, "amorphous ZrO₂": {"valence": -3.28, "conduction": 1.78}, "amorphous SiO₂": {"valence": -3.85, "conduction": 3.62}}, "HISS": {"Si": {"valence": 0.0, "conduction": 1.41}, "amorphous ZrO₂": {"valence": -3.69, "conduction": 2.16}, "amorphous SiO₂": {"valence": -4.37, "conduction": 4.17}}, "TASK": {"Si": {"valence": 0.0, "conduction": 1.0}, "amorphous ZrO₂": {"valence": -3.05, "conduction": 1.63}, "amorphous SiO₂": {"valence": -3.62, "conduction": 4.88}}, "r²SCAN": {"Si": {"valence": 0.0, "conduction": 0.76}, "amorphous ZrO₂": {"valence": -2.82, "conduction": 1.18}, "amorphous SiO₂": {"valence": -3.26, "conduction": 3.1}}, "G₀W₀ from HSE06, in the bulk crystal, on HSE06's scale, with no like correction to the defect's levels": {"known_error": "G₀W₀'s edges aren't shown to be better than the hybrids'. It has no vertex terms or vibrations, its gap of Si is 1.41 eV, or 26% over the 1.12 measured at room temperature, and a start from r²SCAN made seven crystals' gaps 6 to 15% narrower.", "Si": {"valence": -0.55, "conduction": 0.86}}}, "lowest held charges as the Fermi level rises through the gap of Si": {"HSE06": ["+1", "−1"], "HISS": ["+1", "−1"], "TASK": ["+1", "−1"], "r²SCAN": ["+1", "−1"]}, "charge_transition_levels": [{"charges": "+1/0", "eV": {"HSE06": 1.87, "HISS": 2.0, "TASK": 1.71, "r²SCAN": 1.58}, "against Si": {"over the conduction edge": ["HSE06", "HISS", "TASK", "r²SCAN"]}, "in_HSE06": {"both_charges_can_be_the_lowest": false, "mass_weighted_distortion_angstrom_root_u": 6.1, "note": "The two charges differ in their bonds, so the distortion and any relaxation energy include that rebonding, which may have a barrier.", "from the edges of Si, eV": {"over_valence": 1.87, "under_conduction": -0.75}, "from the edges of amorphous ZrO₂, eV": {"over_valence": 5.15, "under_conduction": -0.09}, "from the edges of amorphous SiO₂, eV": {"over_valence": 5.72, "under_conduction": 1.75}, "eV in a cell of twice the area": 1.84}}, {"charges": "+1/−1", "eV": {"HSE06": 0.49, "HISS": 0.65, "TASK": 0.09, "r²SCAN": 0.14}, "against Si": {"in the gap": ["HSE06", "HISS", "TASK", "r²SCAN"]}, "in_HSE06": {"both_charges_can_be_the_lowest": true, "mass_weighted_distortion_angstrom_root_u": 10.3, "note": "The two charges differ in their bonds, so the distortion and any relaxation energy include that rebonding, which may have a barrier.", "from the edges of Si, eV": {"over_valence": 0.49, "under_conduction": 0.64}, "from the edges of amorphous ZrO₂, eV": {"over_valence": 3.77, "under_conduction": 1.3}, "from the edges of amorphous SiO₂, eV": {"over_valence": 4.34, "under_conduction": 3.14}, "eV in a cell of twice the area": 0.44}}, {"charges": "0/−1", "eV": {"HSE06": -0.9, "HISS": -0.69, "TASK": -1.54, "r²SCAN": -1.3}, "against Si": {"under the valence edge": ["HSE06", "HISS", "TASK", "r²SCAN"]}, "in_HSE06": {"both_charges_can_be_the_lowest": false, "mass_weighted_distortion_angstrom_root_u": 8.7, "note": "The two charges differ in their bonds, so the distortion and any relaxation energy include that rebonding, which may have a barrier.", "from the edges of Si, eV": {"over_valence": -0.9, "under_conduction": 2.03}, "from the edges of amorphous ZrO₂, eV": {"over_valence": 2.38, "under_conduction": 2.68}, "from the edges of amorphous SiO₂, eV": {"over_valence": 2.95, "under_conduction": 4.52}, "eV in a cell of twice the area": -0.96}}], "U = E(q+1) + E(q−1) − 2E(q), in eV, by q": {"0": {"HSE06": -2.77, "HISS": -2.69, "TASK": -3.25, "r²SCAN": -2.88}}, "charge_states": [{"charge": "+1", "formation_energy_eV": {"HSE06": -0.13, "HISS": -0.3, "r²SCAN": 0.19}, "in_HSE06": {"net_spin_moment_mu_B": 0, "atoms": [{"atom": "H290", "bonds_angstrom": {"O226": 0.996}, "iao_charge": 0.36}], "new_bonds_angstrom": {"O226–H290": 1.0}, "largest_move_of_a_host_atom_angstrom": {"within 5 Å": 0.39, "beyond": 0.16}, "included_correction_for_periodic_images_eV": -0.12, "near_atoms_angstrom": {"O184": [-0.42, -0.36, 1.17], "O219": [1.58, 0.93, -0.24], "H290": [-1.11, -1.67, -0.97], "Zr266": [1.23, 0.42, 1.86], "O226": [-0.28, -2.21, -0.85], "O207": [-1.96, 1.74, -0.29], "Zr278": [-0.29, -2.37, 1.42], "Zr170": [-2.58, 0.3, 1.04], "O187": [0.35, 2.3, 1.56], "O248": [-2.52, -0.75, -1.09], "Zr126": [0.75, 2.8, -0.64], "O145": [1.88, -1.61, 1.84], "O227": [-0.05, 2.1, -2.3], "Zr287": [-1.99, 0.91, -2.22], "O124": [-0.89, -0.7, -3.18], "O186": [-2.49, -1.76, 1.48], "Zr136": [0.58, -2.14, -2.82]}}, "change of HSE06's formation energy in a cell of twice the area, eV": 0.03, "higher_forms_without_the_electronic_search": {"HSE06": [{"eV_higher": 0.15, "net_spin_moment_mu_B": 0, "new_bonds_angstrom": {"O226–H290": 0.98}, "broken_bonds_angstrom": {"Zr202–O226": 3.25}}], "r²SCAN": [{"eV_higher": 0.04, "net_spin_moment_mu_B": 0, "new_bonds_angstrom": {"O248–H290": 1.0}}, {"eV_higher": 0.11, "net_spin_moment_mu_B": 0, "new_bonds_angstrom": {"O226–H290": 0.97}}, {"eV_higher": 0.15, "net_spin_moment_mu_B": 0, "new_bonds_angstrom": {"O226–H290": 0.98}, "broken_bonds_angstrom": {"Zr202–O226": 3.24}}, {"eV_higher": 0.32, "net_spin_moment_mu_B": 0, "new_bonds_angstrom": {"O219–H290": 0.97}}, {"eV_higher": 0.58, "net_spin_moment_mu_B": 0, "new_bonds_angstrom": {"O184–H290": 0.97}}, {"eV_higher": 0.73, "net_spin_moment_mu_B": 0, "new_bonds_angstrom": {"O207–H290": 0.99}}]}}, {"charge": "0", "formation_energy_eV": {"HSE06": 1.74, "HISS": 1.7, "r²SCAN": 1.77}, "in_HSE06": {"net_spin_moment_mu_B": 1, "atoms": [{"atom": "H290", "bonds_angstrom": {"O184": 0.98}, "iao_charge": 0.38}, {"atom": "Zr266", "bonds_angstrom": {"O155": 1.98, "O145": 2.175, "O184": 2.201, "O187": 2.203, "O219": 2.363, "O192": 2.378}, "iao_charge": 1.4, "iao_charge_in_the_clean_stack": 1.7}], "new_bonds_angstrom": {"O184–H290": 0.98}, "largest_move_of_a_host_atom_angstrom": {"within 5 Å": 0.29, "beyond": 0.08}, "hirshfeld_spins": {"Zr266": 0.69}, "hyperfine_couplings_MHz": [{"atom": "Zr266", "isotope": "Zr-91", "isotropic": 47.3, "principal_values": [14.1, 42.2, 85.6]}, {"atom": "O184", "isotope": "O-17", "isotropic": -22.9, "principal_values": [-28.7, -20.4, -19.5]}, {"atom": "Zr278", "isotope": "Zr-91", "isotropic": 13.8, "principal_values": [9.4, 14.2, 17.9]}, {"atom": "H290", "isotope": "H-1", "isotropic": 7.5, "principal_values": [3.3, 4.3, 15.0]}], "localised_orbitals": [{"eV": 0.67, "spin": "up", "filling": 1.0, "share_on_the_near_atoms": 0.86, "largest_shares": {"Zr266": 0.61}}], "included_correction_for_periodic_images_eV": 0.0, "near_atoms_angstrom": {"H290": [0.0, 0.0, 0.0], "O184": [-0.44, -0.29, 0.83], "O219": [1.47, 0.82, -0.36], "Zr266": [1.32, 0.39, 1.96], "O226": [0.07, -2.45, -0.82], "O187": [0.26, 2.25, 1.46], "O207": [-2.0, 1.81, -0.31], "Zr278": [-0.17, -2.37, 1.32], "Zr170": [-2.67, 0.35, 0.97], "Zr126": [0.76, 2.78, -0.64], "O248": [-2.74, -0.59, -1.09], "O227": [-0.11, 2.16, -2.31], "O145": [1.93, -1.7, 1.84], "Zr287": [-2.06, 0.97, -2.23], "O186": [-2.47, -1.67, 1.46], "O124": [-0.96, -0.68, -3.14], "Zr136": [0.5, -2.1, -2.72], "O155": [0.49, 0.06, 3.73], "O192": [3.65, 0.0, 1.65]}}, "change of HSE06's formation energy in a cell of twice the area, eV": 0.0}, {"charge": "−1", "formation_energy_eV": {"HSE06": 0.84, "HISS": 1.01, "r²SCAN": 0.48}, "in_HSE06": {"net_spin_moment_mu_B": 0, "atoms": [{"atom": "H290", "bonds_angstrom": {"Zr136": 1.992, "Zr204": 2.113}, "bond_angles_degrees": [114.4], "iao_charge": -0.36}, {"atom": "Zr136", "bonds_angstrom": {"H290": 1.992, "O226": 1.993, "O124": 2.086, "O238": 2.099, "O288": 2.106, "O167": 2.119}, "iao_charge": 1.51, "iao_charge_in_the_clean_stack": 1.61}, {"atom": "O165", "bonds_angstrom": {"Zr148": 2.027, "Zr168": 2.18, "Zr274": 2.228}, "bond_angles_degrees": [109.1, 110.7, 114.6], "iao_charge": -0.81, "iao_charge_in_the_clean_stack": -0.82}], "new_bonds_angstrom": {"O124–Zr150": 2.61, "Zr136–H290": 1.99, "O165–Zr274": 2.23, "Zr204–H290": 2.11}, "broken_bonds_angstrom": {"Zr136–O165": 3.2}, "largest_move_of_a_host_atom_angstrom": {"within 5 Å": 0.72, "beyond": 0.34}, "localised_orbitals": [{"eV": -2.73, "spin": "both", "filling": 1.0, "share_on_the_near_atoms": 0.81, "largest_shares": {"H290": 0.42, "O219": 0.08, "O124": 0.08}}], "included_correction_for_periodic_images_eV": -0.17, "near_atoms_angstrom": {"O184": [-0.44, -0.34, 1.13], "O219": [1.62, 0.96, -0.16], "Zr266": [1.22, 0.42, 1.84], "H290": [0.74, 0.07, -2.27], "O226": [0.05, -2.44, -0.79], "O207": [-1.96, 1.8, -0.27], "Zr278": [-0.32, -2.37, 1.3], "Zr170": [-2.61, 0.32, 0.97], "O187": [0.33, 2.29, 1.6], "O248": [-2.67, -0.6, -1.05], "Zr126": [0.77, 2.82, -0.62], "O145": [1.9, -1.61, 1.84], "Zr287": [-2.02, 0.97, -2.2], "O227": [-0.15, 2.28, -2.25], "Zr136": [0.42, -1.86, -2.67], "Zr204": [2.75, 0.54, -1.84], "O186": [-2.51, -1.74, 1.46], "O124": [-1.31, -0.85, -3.27], "O288": [2.46, -1.5, -2.31], "O167": [-0.51, -3.75, -2.88], "O238": [0.88, -1.47, -4.67], "Zr168": [3.68, -2.78, -3.41], "O165": [2.25, -4.42, -3.19], "Zr148": [2.85, 4.99, -1.94], "Zr274": [1.77, -5.31, -5.18]}}, "change of HSE06's formation energy in a cell of twice the area, eV": -0.06, "higher_forms_without_the_electronic_search": {"r²SCAN": [{"eV_higher": 0.23, "net_spin_moment_mu_B": 0, "new_bonds_angstrom": {"O124–Zr150": 2.33, "Zr136–H290": 2.2, "O137–Zr283": 2.21, "Zr287–H290": 2.33}, "broken_bonds_angstrom": {"O137–Zr148": 3.11, "O173–Zr208": 2.95, "Zr174–O279": 2.87}}, {"eV_higher": 1.23, "net_spin_moment_mu_B": 0, "new_bonds_angstrom": {"Zr266–H290": 1.94, "Zr278–H290": 1.98}, "broken_bonds_angstrom": {"O145–Zr278": 3.43}}]}}], "agreement_of_the_functionals": {"formation_energies_of_one_sign": "2 of 3"}, "run_times": ["r²SCAN relaxation in our DFT code, 28 runs (289 to 290 atoms): 106 to 2,349 s each on 16 vCPUs (AMD EPYC, AMD EPYC 9755, Intel Xeon, Intel Xeon 6975P-C).", "search of the defect's forms with the learned potential PET-MAD, 2 runs (290 atoms): 339 to 1,092 s each on 16 vCPUs (AMD EPYC).", "r²SCAN single point with a search for lower states in our DFT code, 5 runs (289 to 290 atoms): 267 to 747 s each on 16 vCPUs (AMD EPYC, Intel Xeon).", "r²SCAN rough single points on the proposed forms in our DFT code, 8 runs (290 atoms): 154 to 491 s each on 16 vCPUs (AMD EPYC, AMD EPYC 9755, Intel Xeon).", "relaxations with a learned potential, and not DFT, 6 runs (290 atoms): 7 to 39 s each on one shared H100.", "HSE06 relaxation in our DFT code (289 atoms): 528 s on 32 vCPUs (AMD EPYC).", "HSE06 single point with a search for lower states in our DFT code (289 atoms): 1,065 s on 32 vCPUs (AMD EPYC).", "HSE06 relaxation in our DFT code, 8 runs (290 to 579 atoms): 22 to 143 s each on one H100.", "HSE06 single point with a search for lower states in our DFT code, 4 runs (290 atoms): 60 to 190 s each on one H100.", "HISS single point with a search for lower states in our DFT code, 3 runs (290 atoms): 87 to 92 s each on one H100.", "HISS single point with a search for lower states in our DFT code (289 atoms): 1,199 s on 32 vCPUs (AMD EPYC).", "TASK single point with a search for lower states in our DFT code, 3 runs (290 atoms): 19 to 24 s each on one H100.", "TASK single point with a search for lower states in our DFT code (289 atoms): 371 s on 16 vCPUs (AMD EPYC).", "r²SCAN relaxation in our DFT code (289 atoms): 17 s on one H100."]}